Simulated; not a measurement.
{"formula": "TbMgCo4", "space_group": "F-43m", "property": "surface energy and work function", "of": {"face": "(1 0 0)", "terminations": ["2 Co, with Tb at 0.88 Å beneath it as cut", "Mg, with 2 Co at 0.88 Å beneath it as cut"]}, "method": {"name": "r²SCAN on a slab", "program": "our DFT code", "known_error": "In our r²SCAN tests on four faces of Fe and Ni, work functions were 0.25 to 1.0 eV too low, and Fe's mean surface energy matched measurement; other magnets' are untested."}, "notes": ["The slab was started in the crystal's magnetic order, and no other was tried at the face.", "The surface stress is rough: in our test on one face of a metal, it went from 0.8 to 1.9 N/m with the mesh and the thickness.", "The moments are sizes, for each element's outermost atoms, however deep those lie. Each is within a sphere whose radius is about 0.4 of its atom's shortest bond, so a change in that bond at the face changes the value by that alone.", "The cut breaks 24.4 Mg–Co (2.91 Å), 16.3 Co–Co (2.48 Å), 16.3 Tb–Co (2.91 Å) and 8.1 Tb–Mg (3.04 Å) bonds per nm², for the two new faces together.", "The slab's two sides differ, so its energy and stress are their means, and any pair of numbers is in the order of the terminations.", "The slab is bare and stoichiometric. A learned potential (PET-OMat) chose its cut and starting positions, from which r²SCAN relaxed it, with its middle held. A reconstruction may have been missed, and no other thickness was tried.", "The remaining notes are on the crystal's structure and ground state.", "Tb is calculated as trivalent, with its 4f electrons held in the core, so their moment and levels are left out. Its PAW file is pslibrary's, regenerated with an added f projector that was set by agreement with VASP.", "r²SCAN puts the magnetic metals Cr, Fe and Co too low in energy beside many of their compounds, so one that has been made can seem unstable, most of all where that element is among its competing phases.", "r²SCAN can give a metal moments that are too large, or that the real one lacks, and can choose the wrong order."], "values": {"mean_surface_energy_J_per_m2": 1.91, "work_function_eV": [3.92, 3.77], "mean_tensile_surface_stress_averaged_over_directions_N_per_m": 1.6, "outer_atoms_move_out_from_slab_middle_A": [{"Co": -0.29}, {"Mg": 0.07}], "moment_within_spheres_of_topmost_atoms_μB": [{"Co": 1.71}, {"Co": 1.8}], "their_moment_within_spheres_in_the_crystal_μB": [{"Co": 1.71}, {"Co": 1.71}]}, "structure": {"cell": {"a": 7.016}, "sites": [["Tb", "4a", 0, 0, 0], ["Mg", "4c", 0.25, 0.25, 0.25], ["Co", "16e", 0.6252, 0.6252, 0.6252]], "relaxed_in": "r²SCAN", "starting_structure": "a calculated one from the Materials Project", "slab": {"atoms": 18, "thickness_A": 10.5, "surface_cell": {"a": 4.96, "b": 4.96, "gamma": 90.0}}}, "ground_state": {"method": "r²SCAN", "program": "our DFT code", "energy_above_hull_meV_per_atom": 24, "magnetic_order_without_4f_moments": "ferromagnetic"}, "notes_on_the_results": {"notes": ["Another cut of this face gives 1.8 J/m²."]}, "run_times": {"this_property": ["The learned potential PET-OMat, first guess at the structure, which DFT may not use (6 atoms): 8 s on 4 vCPUs (AMD EPYC).", "The learned potential PET-OMat, screening and relaxations of candidate slabs, 3 runs (at most 96 atoms): from 32 s (1 face) to 2.2 min (7 faces) on 16 vCPUs, summing to 3.4 min.", "Our DFT code, r²SCAN relaxation in a fixed cell (18 atoms, 64 k-points, spin-polarised, cell with vacuum, 4 steps): 1.8 min on 4 vCPUs (Intel Xeon 6975P-C).", "Our DFT code, r²SCAN relaxation in a fixed cell, 4 runs (spin-polarised, cell with vacuum, 5 steps): from 1.7 min (18 atoms, 64 k-points) to 4.3 min (30 atoms, 48 k-points) on 16 vCPUs, summing to 11 min.", "Our DFT code, r²SCAN relaxation in a fixed cell (30 atoms, 48 k-points, spin-polarised, cell with vacuum, 7 steps): 9 s on one H100 GPU.", "Our DFT code, r²SCAN single point, 4 runs (spin-polarised): from 85 s (18 atoms, 121 k-points, cell with vacuum) to 22 min (12 atoms, 1,216 k-points) on 4 vCPUs, summing to 31 min.", "Our DFT code, r²SCAN single point, 7 runs (spin-polarised): from 2.0 min (12 atoms, 1,232 k-points) to 6.8 min (36 atoms, 64 k-points, cell with vacuum) on 16 vCPUs, summing to 24 min.", "Together these used 12 vCPU-hours and 9 s of an H100.", "These runs were for 6 cuts of its faces together."]}}